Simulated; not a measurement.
{"formula": "Pb2MnO4", "space_group": "P-42_1c", "property": "relaxed structure and ground state", "method": {"name": "r²SCAN", "program": "VASP 6.6.1", "in_general": "The crystal is relaxed with density functional theory in VASP, a plane-wave PAW code, using r²SCAN, a meta-GGA functional, with spin. DFT starts from a learned potential's guess (PET-MAD or PET-OMat) where that lies near the starting structure, and from the starting structure too where the guess goes far. A few collinear magnetic orders are tried wherever a moment survives, and the relaxation keeps the starting symmetry unless such an order lowers it. All this is at 0 K, for perfectly ordered crystals, without zero-point energy, spin–orbit coupling, a Hubbard U or long-range dispersion forces. VASP gives the energies, forces and stresses, and our own optimiser moves the atoms and the cell, with the stress corrected for the finite cutoff.", "caveats": ["Spin–orbit coupling, which is left out, may narrow this gap. In our tests on 186 insulators with lead, pooled over methods from PBE and r²SCAN to hybrids and G₀W₀, it took 0.3 eV off the gap in the median, and up to 1.4."]}, "structure": {"cell": {"a": 12.896, "c": 5.134}, "sites": [["Pb", "8e", 0.002, 0.3294, 0.2053], ["Pb", "8e", 0.0777, 0.1243, 0.7556], ["Mn", "8e", 0.1965, 0.7732, 0.7624], ["O", "8e", 0.0614, 0.7739, 0.8987], ["O", "8e", 0.0863, 0.1881, 0.3425], ["O", "8e", 0.1447, 0.7227, 0.4362], ["O", "8e", 0.174, 0.2582, 0.9242]], "relaxed_in": "r²SCAN", "starting_structure": "a measured one from the Crystallography Open Database", "before_relaxation": {"space_group": "P-42_1c", "cell": {"a": 12.773, "c": 5.142}, "sites": [["Pb", "8e", 0.007, 0.3308, 0.2039], ["Pb", "8e", 0.0776, 0.1221, 0.7563], ["Mn", "8e", 0.1959, 0.7719, 0.7633], ["O", "8e", 0.055, 0.772, 0.928], ["O", "8e", 0.082, 0.186, 0.38], ["O", "8e", 0.138, 0.713, 0.445], ["O", "8e", 0.165, 0.251, 0.945]]}}, "values": {"volume_Å3_per_atom": 15.24, "density_g_per_cm3": 8.3, "formation_energy_eV_per_atom": -1.616, "cohesive_energy_eV_per_atom": 4.48, "band_gap_eV": 1.77, "least_direct_gap_eV": 1.87, "magnetic_order": "antiferromagnetic", "net_spin_moment_μB_per_formula_unit": 0.0, "largest_atomic_spin_moment_μB": 2.47}, "measured": ["Measured at an unlisted temperature: a = 12.773 Å and c = 5.142 Å (Teichert and Müller-Buschbaum, Zeitschrift für anorganische und allgemeine Chemie, 1991; COD 2002499). The relaxed volume is 1.8% larger. In the measured cell, the relaxed fractional coordinates put every atom within 0.21 Å of its measured place. One Pb atom's 3 nearest O in the measured crystal lie at a mean of 2.22 Å, and in the relaxed one the same atoms lie at a mean of 2.31 Å. One Mn atom's 6 nearest O in the measured crystal lie at a mean of 1.97 Å, and in the relaxed one the same atoms lie at a mean of 1.91 Å. Either the calculation or the measurement may be at fault, since published coordinates are often much less sure than the cell."], "notes_on_the_results": {"notes": ["Relaxed Pb₂MnO₄: space group P-42_1c, 56 atoms in the primitive cell, 15.24 Å³ per atom, 8.30 g/cm³", "Neighbours: Pb1 has 4 O (3 at 2.22 to 2.33 and 1 at 2.80 Å) [PbO₃ trigonal pyramid; 2 more O at 3.23 to 3.29 Å]. Pb2 has 5 O (3 at 2.28 to 2.34 and 2 at 2.73 to 2.77 Å) [2 more O at 3.11 to 3.13 Å]. Mn has 6 O at 1.88 to 1.93 Å [MnO₆ octahedron, angles 80 to 100°]. O1 has 1 Mn at 1.88 Å and 3 Pb (1 at 2.22, 1 at 2.34 and 1 at 2.73 Å). O2 has 1 Mn at 1.89 Å and 2 Pb at 2.24 and 2.28 Å. O3 and O4 have 2 Mn at 1.91 to 1.93 Å (99 to 100° apart) and 2 Pb (1 at 2.30 to 2.33 and 1 at 2.77 to 2.80 Å). The shortest Mn–Mn distance is 2.92 Å, Pb–Mn 3.27 Å and Pb–Pb 3.64 Å.", "DFT ends in this structure both from the starting structure and from a learned potential's guess.", "Formation energy: −1.616 eV per atom, from fcc Pb (space group Fm-3m), antiferromagnetic δ-Mn (space group Im-3m, lower in r²SCAN than its usual form) and O₂ molecules.", "Magnetism: antiferromagnetic, with no net moment. Spins are opposed in all of the Mn–Mn pairs at 2.92 Å. The spins form alternating (001) layers, 2.6 Å apart. The moments within atomic spheres, whose radii are about 0.4 of each atom's shortest bond and so grow with it, are Mn ±2.47 μB. A doubled cell would be over our limit of 80 atoms, so spins that are one cell apart were parallel in every start.", "This is the lowest state found from five collinear starts. On the structure relaxed from parallel spins, rougher runs with fewer k-points give the states these energies in meV per Mn, by the share of Mn–Mn pairs that are opposed: this order (all at 2.92 Å and all at 5.99 Å), −3.0; none at 2.92 Å and all at 5.99 Å, −2.2; all at 2.92 Å and none at 5.99 Å, −1.5; parallel, 0. With each relaxed and with the full k-points, this state lies 3.4 meV per Mn below parallel spins. The list leaves out the state without moments, which lies at +2334.", "Band gap (r²SCAN): 1.77 eV, indirect, from Γ to a point near k = (0, 0, 0.39). The least direct gap is 1.87 eV, at a point near k = (0, 0, 0.33). Spin–orbit coupling, which is left out, may narrow this gap. In our tests on 186 insulators with lead, pooled over methods from PBE and r²SCAN to hybrids and G₀W₀, it took 0.3 eV off the gap in the median, and up to 1.4. Here k is in the reciprocal axes of the conventional cell."]}, "run_times": {"this_calculation": ["The learned potential PET-OMat, first guess at the structure, which DFT may not use (56 atoms): 12 s on 4 vCPUs (AMD EPYC).", "VASP, r²SCAN single point, 8 runs (56 atoms, spin-polarised): from 15 min (6 k-points, light settings) to 61 min (24 k-points) on 16 vCPUs, summing to 3.8 h.", "VASP, r²SCAN single point (56 atoms, 6 k-points, light settings): 41 min on 4 vCPUs (AMD EPYC).", "The learned potential PET-OMat, finite-difference Hessian to precondition DFT's relaxation, 3 runs (56 atoms): 16 to 23 s each on 4 vCPUs (AMD EPYC), summing to 61 s.", "VASP, r²SCAN relaxation, 3 runs (56 atoms, 6 k-points, spin-polarised): from 71 min (3 steps) to 3.9 h (9 steps) on 16 vCPUs, summing to 7.8 h.", "VASP, r²SCAN single point with band energies (56 atoms, 24 k-points, bands at 77 k-points, spin-polarised): 5.9 h on 32 vCPUs (AMD EPYC).", "Together these used 377 vCPU-hours."]}}